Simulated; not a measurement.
{"material": "amorphous SiO₂/largely crystalline HfO₂ with an oxide layer of 50% Ac and 50% P", "family": "dipole layers between amorphous silica and largely crystalline hafnia", "design": {"dopant": "P", "codopant": "Ac", "share": 50}, "added_cations_1e14_per_cm2": {"Ac": 3.63, "P": 3.63}, "method": "Learned potentials made this structure. NEP89 quenched the two films, and PET-MAD relaxed them, and then, with every mass set to 25 u, melted the middle of the stack at 5000 K, held it at 3200 K for 4.5 ps, cooled it to 1400 K in 9 ps and then to 100 K, and relaxed it. r²SCAN at 500 eV (PAW, Γ point, dipole correction) then relaxed it for up to 12 steps, towards 0.12 eV/Å. Atoms tagged 0 stayed where the potentials put them, and those tagged 2 moved as one body. The undoped stacks' and crystalline oxides' values were calculated beforehand in the DFT code, with the same PAW files. A threshold shift is the vacuum step of a blank, which is the same stack with a layer of HfO₂, less this stack's. In trials with P alone, no chain of bonds joined the silica to the hafnia in 3 of 16 cells. The shift of such a cell is that of two separate faces with the oxide between them, and not of a bonded gate stack.", "check_against_measurements": "This method missed its check: for six elements, differences between mean shifts were 0.32 V off, where 0.25 was allowed and predicting no change gives 0.44. That supports a large change's direction, and not its size. The other quantities are unchecked. No measured shift was compared for Ac. No measured shift was compared for P.", "limits": "There is no silicon channel, gate metal or fixed charge, and the layer was put at the interface by hand. The potentials have no explicit long-range electrostatics. PET-MAD's energies favour large dipoles more than r²SCAN's do, so it probably exaggerates differences between layers. The slab's free faces can set its gap. The melt's height is fixed by an assumed volume for each oxide, which the added thickness mostly repeats.", "note": "This is one small glass. Its step scatters from glass to glass by 0.6 to 1.2 V, depending on the layer, so only the mean of many is a prediction. A state's shares are as the DFT code divides it among the atoms, and another division would give other shares.", "zero_of_the_shifts": "The blank only adds HfO₂ to HfO₂, which should shift nothing, yet its vacuum step lies 0.26 ± 0.05 V from that of the stack with no layer, for an unknown cause. So the zero of these shifts is unsure by about that much, and those from the blank were mostly more negative than the measured ones.", "threshold_shift_of_all_cells_V": {"mean": -0.328, "standard_error": 0.091, "cells": 127, "mean_from_the_stack_with_no_layer": -0.067}, "r2SCAN": {"vacuum_step_hafnia_less_silica_eV": -1.634, "slab_gap_eV": 3.44, "highest_filled_state_shares": {"O": 0.95, "Si": 0.02, "Hf": 0.0, "P": 0.0, "Ac": 0.03}, "lowest_empty_state_shares": {"O": 0.41, "Si": 0.0, "Hf": 0.59, "P": 0.0, "Ac": 0.0}, "threshold_shift_V": 0.668, "largest_force_left_eV_per_angstrom": 0.076, "dopants": {"Ac": {"effective_coordination_number": 5.44, "oxygen_bond_angstrom": 2.522, "share_of_its_oxygens_on_Si": 0.4, "share_of_its_oxygens_on_Hf": 0.4}, "P": {"effective_coordination_number": 3.75, "oxygen_bond_angstrom": 1.533, "share_of_its_oxygens_on_Si": 0.13, "share_of_its_oxygens_on_Hf": 0.53}}, "Si_O_Si_bridges": 44, "oxygens_on_one_Si": 8, "O_O_bonds": 0}, "HSE06_on_that_structure": {"vacuum_step_hafnia_less_silica_eV": -1.744, "slab_gap_eV": 4.514}, "structure_from_the_learned_potentials": {"cell_angstrom": [10.5, 10.5, 30.0], "elements": "O Si Si Si O O O Si O O O O O O O Si O O Si Si O O Si O O Si O O Si O Si O Si O Si O O O Si O O O O O Si Si O O O Si O O O O Si O O Si O O O O O Si O Si O Si Si Si O O O O Hf O O O Hf Hf O Hf O Hf Hf O O Hf O O O O Hf O O O O Hf Hf O O O Hf O O Hf O O O O Hf O Hf Hf O O Hf Hf Hf O O O O O O O O O Hf O O Hf Hf Hf Hf O O O O Hf O O O O O P O O P O Ac O Ac O O O O O O O P O O O Ac O Ac P", "tags": "000101011001010100111011011100010111100000010000100101010111101011000101121212111112222212121112122222221121222112121211212212111121221211222111111111111111111111111111", "positions_angstrom": [[7.743, 0.365, 5.529], [9.655, 6.299, 8.147], [7.18, 1.645, 6.404], [8.405, 6.63, 10.886], [1.966, 5.513, 5.731], [2.685, 4.166, 9.61], [10.245, 7.582, 7.362], [3.095, 8.203, 9.612], [1.186, 1.606, 11.268], [6.762, 8.245, 5.334], [7.498, 1.3, 7.982], [9.896, 10.451, 10.281], [8.402, 5.485, 7.497], [7.812, 6.56, 14.476], [0.429, 5.288, 8.069], [0.68, 2.126, 12.719], [3.124, 0.401, 6.755], [3.268, 7.054, 7.493], [9.313, 0.083, 13.987], [2.765, 5.419, 10.661], [6.797, 6.515, 10.835], [9.973, 4.476, 5.777], [5.532, 6.304, 11.827], [4.996, 10.337, 12.756], [5.882, 6.712, 7.322], [8.932, 3.474, 11.282], [4.528, 7.276, 9.38], [7.347, 10.016, 10.09], [1.796, 0.036, 7.625], [5.55, 1.588, 6.204], [4.544, 6.226, 8.08], [9.74, 9.185, 14.571], [3.195, 3.532, 8.171], [9.134, 6.892, 9.497], [1.956, 4.654, 13.518], [9.876, 3.092, 12.589], [1.865, 5.078, 11.964], [1.057, 1.199, 8.519], [6.973, 10.341, 8.531], [4.412, 6.795, 5.195], [4.245, 4.676, 7.697], [9.366, 8.758, 5.343], [4.045, 2.17, 8.28], [2.202, 6.864, 10.096], [7.913, 9.271, 5.923], [8.308, 4.665, 6.1], [7.144, 5.593, 5.296], [2.264, 9.379, 8.67], [8.474, 10.494, 12.512], [2.872, 6.86, 5.915], [5.365, 10.351, 8.173], [4.318, 5.439, 11.193], [7.734, 9.245, 7.572], [5.063, 7.672, 12.495], [6.051, 6.814, 5.71], [9.718, 2.687, 10.017], [7.751, 3.126, 6.074], [8.653, 9.71, 11.059], [8.772, 8.133, 11.525], [1.038, 5.553, 14.438], [2.854, 8.761, 13.435], [1.903, 3.441, 7.159], [7.483, 2.86, 11.508], [0.908, 4.65, 6.636], [8.96, 5.139, 11.311], [4.096, 9.037, 12.433], [0.64, 10.018, 6.654], [0.274, 8.526, 6.163], [4.538, 0.976, 7.322], [0.212, 1.359, 9.947], [1.712, 7.989, 5.525], [3.505, 9.097, 10.894], [3.785, 7.964, 16.566], [2.137, 5.764, 22.984], [9.9, 2.168, 20.759], [10.11, 2.269, 22.777], [0.436, 2.453, 19.09], [2.138, 9.265, 22.987], [4.468, 2.335, 20.576], [4.574, 5.7, 20.673], [8.065, 2.91, 17.832], [9.587, 5.77, 20.76], [0.169, 1.088, 16.915], [3.604, 9.264, 24.384], [6.268, 0.521, 23.282], [7.383, 2.272, 22.985], [4.855, 5.77, 22.8], [6.268, 7.519, 23.283], [0.422, 5.853, 19.132], [4.898, 0.518, 24.757], [3.342, 4.083, 20.786], [7.714, 4.021, 24.801], [9.891, 9.377, 20.561], [5.918, 4.069, 21.166], [0.715, 4.101, 21.082], [7.38, 9.27, 22.988], [6.294, 9.544, 19.77], [3.603, 2.263, 24.384], [8.86, 2.269, 24.365], [10.152, 7.519, 24.732], [7.712, 0.522, 24.8], [10.109, 5.768, 22.777], [3.602, 5.764, 24.382], [4.855, 9.269, 22.801], [0.727, 7.529, 21.033], [1.435, 0.745, 18.275], [2.455, 7.513, 24.801], [8.73, 0.641, 20.284], [2.456, 4.014, 24.8], [4.899, 7.515, 24.758], [1.024, 0.514, 23.265], [3.177, 5.971, 18.87], [1.927, 7.596, 19.429], [1.023, 4.014, 23.262], [3.364, 7.485, 20.876], [2.455, 0.514, 24.805], [7.16, 3.901, 19.349], [8.86, 5.768, 24.365], [1.872, 3.907, 19.377], [2.934, 2.192, 19.042], [10.154, 4.016, 24.733], [5.502, 5.05, 18.889], [10.151, 0.519, 24.733], [4.899, 4.018, 24.759], [6.163, 5.257, 12.982], [4.856, 2.271, 22.802], [4.068, 0.474, 20.974], [8.739, 7.628, 21.028], [4.626, 9.126, 20.694], [5.94, 7.334, 21.045], [2.138, 2.263, 22.987], [7.333, 7.722, 19.444], [1.023, 7.515, 23.263], [8.859, 9.268, 24.365], [4.681, 6.2, 17.4], [7.382, 5.769, 22.986], [3.622, 8.937, 18.805], [8.659, 3.82, 20.756], [7.713, 7.518, 24.799], [6.268, 4.02, 23.283], [10.108, 9.269, 22.777], [4.964, 2.933, 14.783], [0.661, 0.537, 21.175], [8.078, 5.792, 19.364], [6.04, 2.11, 19.414], [7.007, 5.354, 14.306], [2.667, 10.203, 16.919], [5.659, 5.37, 15.372], [0.429, 5.74, 17.51], [8.762, 8.972, 18.824], [7.388, 0.439, 18.085], [7.617, 3.983, 14.56], [6.418, 1.634, 13.196], [1.245, 4.43, 17.38], [3.548, 4.862, 14.024], [6.152, 7.366, 17.857], [3.81, 4.477, 16.503], [1.726, 3.026, 13.597], [1.191, 7.052, 17.244], [0.954, 9.42, 19.13], [3.903, 9.346, 17.277], [5.189, 10.092, 17.104], [9.607, 5.566, 16.854], [8.312, 1.053, 14.849], [9.584, 3.086, 15.976], [0.22, 0.912, 13.69], [1.203, 7.976, 14.789], [4.448, 4.277, 15.144]]}, "structure_after_r2SCAN": {"cell_angstrom": [10.5, 10.5, 30.0], "elements": "O Si Si Si O O O Si O O O O O O O Si O O Si Si O O Si O O Si O O Si O Si O Si O Si O O O Si O O O O O Si Si O O O Si O O O O Si O O Si O O O O O Si O Si O Si Si Si O O O O Hf O O O Hf Hf O Hf O Hf Hf O O Hf O O O O Hf O O O O Hf Hf O O O Hf O O Hf O O O O Hf O Hf Hf O O Hf Hf Hf O O O O O O O O O Hf O O Hf Hf Hf Hf O O O O Hf O O O O O P O O P O Ac O Ac O O O O O O O P O O O Ac O Ac P", "tags": "000101011001010100111011011100010111100000010000100101010111101011000101121212111112222212121112122222221121222112121211212212111121221211222111111111111111111111111111", "positions_angstrom": [[7.743, 0.365, 5.529], [9.655, 6.299, 8.147], [7.18, 1.645, 6.404], [8.364, 6.604, 10.854], [1.966, 5.513, 5.731], [2.636, 4.122, 9.586], [10.245, 7.582, 7.362], [3.07, 8.181, 9.598], [1.072, 1.522, 11.288], [6.762, 8.245, 5.334], [7.498, 1.3, 7.982], [9.843, 10.409, 10.182], [8.402, 5.485, 7.497], [7.535, 6.467, 14.505], [0.429, 5.288, 8.069], [0.497, 2.066, 12.7], [3.124, 0.401, 6.755], [3.268, 7.054, 7.493], [9.146, -0.015, 13.936], [2.696, 5.388, 10.618], [6.759, 6.459, 10.788], [9.973, 4.476, 5.777], [5.473, 6.243, 11.758], [4.988, 10.256, 12.67], [5.882, 6.712, 7.322], [8.848, 3.46, 11.141], [4.514, 7.268, 9.375], [7.294, 9.993, 10.076], [1.796, 0.036, 7.625], [5.55, 1.588, 6.204], [4.544, 6.226, 8.08], [9.566, 9.064, 14.431], [3.195, 3.532, 8.171], [9.114, 6.902, 9.479], [1.83, 4.614, 13.435], [9.672, 2.986, 12.502], [1.758, 5.005, 11.872], [1.057, 1.199, 8.519], [6.973, 10.341, 8.531], [4.412, 6.795, 5.195], [4.245, 4.676, 7.697], [9.366, 8.758, 5.343], [4.045, 2.17, 8.28], [2.164, 6.84, 10.048], [7.913, 9.271, 5.923], [8.308, 4.665, 6.1], [7.144, 5.593, 5.296], [2.264, 9.379, 8.67], [8.432, 10.499, 12.41], [2.872, 6.86, 5.915], [5.365, 10.351, 8.173], [4.255, 5.389, 11.11], [7.734, 9.245, 7.572], [5.0, 7.592, 12.446], [6.051, 6.814, 5.71], [9.72, 2.679, 9.927], [7.751, 3.126, 6.074], [8.619, 9.675, 11.003], [8.702, 8.11, 11.491], [1.002, 5.573, 14.364], [2.829, 8.739, 13.394], [1.903, 3.441, 7.159], [7.369, 2.908, 11.194], [0.908, 4.65, 6.636], [8.949, 5.122, 11.252], [4.066, 8.976, 12.401], [0.64, 10.018, 6.654], [0.274, 8.526, 6.163], [4.538, 0.976, 7.322], [0.165, 1.329, 9.912], [1.712, 7.989, 5.525], [3.459, 9.069, 10.872], [3.598, 7.646, 16.31], [1.876, 5.421, 22.709], [9.68, 1.843, 20.467], [9.849, 1.926, 22.503], [0.267, 2.136, 18.834], [1.876, 8.922, 22.712], [4.268, 2.013, 20.268], [4.347, 5.371, 20.396], [7.933, 2.61, 17.65], [9.37, 5.438, 20.484], [-0.021, 0.71, 16.735], [3.342, 8.92, 24.11], [6.006, 0.177, 23.008], [7.122, 1.928, 22.71], [4.594, 5.426, 22.526], [6.006, 7.175, 23.008], [0.231, 5.505, 18.885], [4.637, 0.174, 24.482], [3.116, 3.754, 20.53], [7.452, 3.677, 24.526], [9.659, 9.049, 20.27], [5.681, 3.724, 20.907], [0.489, 3.766, 20.822], [7.119, 8.927, 22.713], [6.125, 9.203, 19.51], [3.342, 1.92, 24.11], [8.599, 1.925, 24.09], [9.891, 7.176, 24.457], [7.451, 0.178, 24.525], [9.847, 5.424, 22.503], [3.341, 5.42, 24.108], [4.594, 8.926, 22.526], [0.499, 7.172, 20.783], [1.26, 0.409, 18.046], [2.194, 7.17, 24.526], [8.532, 0.311, 19.994], [2.194, 3.67, 24.526], [4.637, 7.172, 24.483], [0.762, 0.17, 22.991], [2.983, 5.646, 18.64], [1.715, 7.266, 19.193], [0.762, 3.67, 22.988], [3.157, 7.167, 20.63], [2.194, 0.17, 24.531], [6.96, 3.573, 19.098], [8.599, 5.424, 24.09], [1.666, 3.597, 19.115], [2.758, 1.882, 18.767], [9.892, 3.672, 24.458], [5.3, 4.726, 18.632], [9.89, 0.175, 24.458], [4.637, 3.674, 24.484], [6.048, 5.147, 12.884], [4.595, 1.927, 22.527], [3.929, 0.146, 20.697], [8.522, 7.303, 20.764], [4.449, 8.792, 20.401], [5.727, 6.988, 20.78], [1.877, 1.919, 22.712], [7.142, 7.398, 19.17], [0.761, 7.171, 22.988], [8.598, 8.925, 24.09], [4.486, 5.892, 17.155], [7.121, 5.426, 22.711], [3.421, 8.619, 18.548], [8.434, 3.482, 20.521], [7.452, 7.175, 24.525], [6.006, 3.676, 23.009], [9.847, 8.925, 22.503], [4.803, 2.672, 14.586], [0.441, 0.214, 20.907], [7.885, 5.457, 19.097], [5.839, 1.792, 19.125], [6.848, 5.215, 14.23], [2.453, 9.845, 16.648], [5.474, 5.092, 15.268], [0.255, 5.469, 17.253], [8.579, 8.628, 18.542], [7.22, 0.146, 17.728], [7.496, 3.858, 14.418], [6.353, 1.606, 12.931], [1.055, 4.15, 17.106], [3.455, 4.669, 13.843], [5.945, 7.052, 17.612], [3.585, 4.147, 16.302], [1.492, 3.007, 13.581], [1.034, 6.783, 17.08], [0.764, 9.086, 18.899], [3.711, 9.021, 17.024], [4.978, 9.784, 16.864], [9.431, 5.341, 16.609], [8.095, 0.884, 14.803], [9.473, 2.86, 15.76], [0.026, 0.914, 13.743], [1.143, 8.017, 14.754], [4.277, 3.999, 14.967]]}, "run_times": ["melt and quench of 2 cells with the learned potential PET-MAD, 64 runs (168 atoms): 2,144 to 7,727 s each on 4 vCPUs (AMD EPYC, Intel Xeon).", "r²SCAN relaxation, 127 runs (168 atoms): 392 to 2,006 s each on 16 vCPUs (AMD EPYC, Intel Xeon).", "HSE06 single point, 4 runs (168 atoms): 931 to 1,715 s each on 16 vCPUs (AMD EPYC, Intel Xeon)."]}